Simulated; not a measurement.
{"formula": "AlSb", "space_group": "F-43m", "property": "relaxed structure and ground state", "method": {"name": "r²SCAN+rVV10", "program": "dft", "spin_orbit_shift_from": {"band gap": "r²SCAN+rVV10+SOC", "formation energy": "r²SCAN+rVV10+SOC"}, "in_general": "The crystal is relaxed with density functional theory in a plane-wave PAW code, using r²SCAN+rVV10, with spin. That is r²SCAN, a meta-GGA functional, with the nonlocal rVV10 term for dispersion forces. DFT starts from a learned potential's guess (PET-MAD or PET-OMat) where that lies near the starting structure, and from the starting structure too where the guess goes far. A few collinear magnetic orders are tried wherever a moment survives, and the relaxation keeps the starting symmetry unless such an order lowers it. All this is at 0 K, for perfectly ordered crystals, without zero-point energy, spin–orbit coupling or a Hubbard U."}, "values": {"volume_Å3_per_atom": 29.2, "density_g_per_cm3": 4.23, "formation_energy_eV_per_atom": -0.238, "cohesive_energy_eV_per_atom": 3.51, "band_gap_eV": 1.44, "least_direct_gap_eV": 2.09, "formation_energy_with_spin_orbit_eV_per_atom": -0.236, "band_gap_with_spin_orbit_eV": 1.23, "magnetic_order": "none"}, "structure": {"cell": {"a": 6.159}, "sites": [["Al", "4a", 0, 0, 0], ["Sb", "4c", 0.25, 0.25, 0.25]], "relaxed_in": "r²SCAN+rVV10", "starting_structure": "a measured one from the Crystallography Open Database", "before_relaxation": {"space_group": "F-43m", "cell": {"a": 6.126}, "sites": [["Al", "4a", 0, 0, 0], ["Sb", "4c", 0.25, 0.25, 0.25]]}}, "measured": ["Measured at an unlisted temperature: a = 6.135 Å (Wyckoff, Crystal Structures, volume 1, 1963; COD 9008832). The relaxed volume is 1.2% larger.", "The calculation began from the structure of COD 1010152 (Owen and Preston, Proceedings of the Physical Society of London, 1923, doi:10.1088/1478-7814/36/1/339)."], "notes_on_the_results": {"notes": ["Relaxed AlSb: space group F-43m, 2 atoms in the primitive cell, 29.20 Å³ per atom, 4.23 g/cm³", "Neighbours: Al has 4 Sb at 2.67 Å [tetrahedron]. Sb has 4 Al at 2.67 Å [tetrahedron].", "Formation energy: −0.238 eV per atom, from fcc Al (space group Fm-3m) and rhombohedral Sb (space group R-3m).", "Magnetism: no moments survive from a start with parallel spins.", "Band gap (r²SCAN+rVV10): 1.44 eV, indirect, from Γ to a point near k = (0.89, 0, 0). The least direct gap is 2.09 eV, at Γ. Here k is in the reciprocal axes of the conventional cell.", "Band gap in r²SCAN+rVV10, with spin–orbit coupling: 1.23 eV, against 1.44 eV without it. With it the least direct gap is 1.89 eV.", "In r²SCAN+rVV10 the coupling raises the formation energy by 0.002 eV per atom, to −0.236."]}, "run_times": {"this_calculation": ["r²SCAN+rVV10 single point, 3 runs (2 atoms): from 3 s (9×9×9 k-mesh) to 6 s (6×6×6 k-mesh, spin-polarised) on 4 vCPUs (Intel Xeon), summing to 14 s.", "r²SCAN+rVV10 relaxation (2 atoms, 6×6×6 k-mesh, 4 steps): 6 s on 4 vCPUs (Intel Xeon).", "r²SCAN+rVV10 single point with band energies, 2 runs (2 atoms, 6×6×6 k-mesh): 2 s (bands at 46 k-points) and 3 s (bands at 19 k-points) on 4 vCPUs (Intel Xeon).", "r²SCAN+rVV10+SOC single point with band energies, 2 runs (2 atoms, 5×5×5 k-mesh): 12 s (with a search for the band edges over many further k-points) and 14 s (bands at 9 k-points) on 4 vCPUs (Intel Xeon).", "Together these used 3.4 vCPU-minutes."]}}